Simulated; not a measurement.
{"fragment": "Mo(C6H6)2", "formula": "MoC12H12", "covered_by": "C6H6*, 2 in the cell, or 1.2 a nm²", "abbreviations": {"C6H6": "benzene, C6H6"}, "face": "tetragonal MoSi₂(112)", "about": "Part of a network of reactions for the thermal atomic layer deposition of MoSi2 on itself. The slab was cut from the crystal at rev-vdW-DF2's lattice (a = 3.215, c = 7.867 Å), and is 8.3 Å thick, with its lowest 57% of atoms held and Si outermost. In rev-vdW-DF2 it had the lowest surface energy of 19 endings of 9 low-index faces that aren't polar, each in its smallest cell, at chemical potentials midway between those of the film's equilibria with its two neighbouring solids. In rev-vdW-DF2's tests of this slab with Cl, CO and an adatom, a finer k-mesh than the energies' moved an energy of adsorption by up to 0.02 eV (1.8%), a wider cell (where the site was the same) by 0.03 eV (2.3%), and more held layers by 0.09 eV (7.4%), where the percentages are of those energies' mean size. Its outer atoms shift off their symmetric places, in patterns that lie within 0.02 eV a cell of one another. The film is taken to be this form of the crystal, though it may grow in another, or be amorphous.", "method": "Plane-wave PAW DFT in our DFT code. rev-vdW-DF2 made the structures and vibrations, from starts that learned potentials proposed, and r²SCAN+rVV10, optB88-vdW and RPBE are single points on those structures. optB88-vdW is close kin to rev-vdW-DF2, so their agreement shows little. RPBE has no dispersion, so it binds large fragments too weakly, to the slab and to each other. A star marks what is adsorbed. Energies are electronic, with no zero-point energy unless they say so. PET-MAD ran with D3 dispersion. The slab is Mo32Si80, with its lowest 64 atoms held, in a cell of 1.65 nm² by 27.5 Å, with a dipole correction. Its k-mesh is 2×2 shifted for structures and 2×2 shifted for energies, which are extrapolated from a Gaussian smearing of 0.2 eV. Each energy had a search for lower electronic states. rev-vdW-DF2's also tested for a magnet, and the other methods have spin only where it found one. In a bond or a structure the slab's atoms are marked (s) and the layer's (l), and z is from the slab's highest atom under the layer alone. Atoms count as bonded within 1.22 times the sum of their covalent radii plus 0.1 Å, and hollows of different stacking aren't told apart. Wavenumbers are with the slab held still, so by the reduced mass the stretch of a bond to one of its atoms is too low, by up to about half where that atom is much the lighter. The layer is held still too, so the stretch of a heavy atom's bond to one of its light atoms can be several times too low. The layer's copies are spectators, and whatever the equation names is added to them. Every structure has that same count, which stay whole on the slab but are arranged anew, and its energy is taken against the layer alone, as its own search arranged it, which needn't be the lowest way. What is added can squeeze the spectators into the rest of a small cell, which can cost more than on a wide face at this coverage. Only a metal atom that is added, bare or in a complex, may bond to spectators, and not if one of its ligands is their like. Any other bond to one counts as another species, and so as another step. Whether such a layer would form, or last at a process's temperature, isn't tested here.", "the_layer_alone_in_rev-vdW-DF2": {"copies_by_their_bonds": {"C to 1 Si (×2)": 2}}, "known_errors": ["Against 9 binding energies of H, O and small molecules on Ru, Rh and Ir, derived from measurements, the mean absolute error was 0.33 eV (29% of the mean size) in rev-vdW-DF2, 0.49 (43%) in r²SCAN+rVV10, 0.33 (29%) in optB88-vdW and 0.29 (25%) in RPBE. In rev-vdW-DF2, all of them were too strong. RPBE's error is mostly that of NH₃ and two alkanes, which it binds too weakly or not at all. In rev-vdW-DF2, 7 differences between them of over 0.2 eV (0.61 on average) were 25% off, and 100% had the right sign. So rev-vdW-DF2 missed our pass mark (0.2 eV and 25%, with differences under 50% off and 85% right in sign). Trends between faces are barely tested. No measured case had a halogen, a precursor or a large ligand, or was on Mo or a compound.", "In all 26 whole reactions that were checked against tabulated enthalpies (of metal halides, carbonyls and RuO₄), all four methods put the way from the gaseous precursor to the film too far uphill, by a mean 1.6 to 1.9 eV a molecule (47% to 57% of the mean size). Their spread doesn't show this error, and how it's shared among the steps is unknown.", "That check is of clean faces. Among spectators only two values were checked, water's binding among O on Ru and CO's barrier to burning among O on Rh (with 0.44 of a layer, against the measured 0.5), and the mean absolute error was 0.18 eV (20% of the mean size) in rev-vdW-DF2, 0.33 (37%) in r²SCAN+rVV10, 0.18 (21%) in optB88-vdW and 0.27 (30%) in RPBE. These are too few for a pass.", "A lower arrangement may exist. A fragment that is no step's reactant has seldom had such a start.", "Of 161 random states and tops on covered faces, a search twice as long from another seed found one lower by over 0.1 eV for 29 (18%), by 1.12 eV at most, and only a higher one for 25. It found one for 1 of the 2 that had none.", "In 14 random cases with no spin in the narrower cells, VASP's r²SCAN+rVV10 gave the saddles' heights over their two ends within 0.008 eV of this program's on average (1.0% of their mean size), and 0.04 eV at worst."], "search": "The learned potential PET-MAD relaxed 112 starts, and then 64 changes to the lowest. The starts brought the free molecule down onto the layer or into a hole in it, or took its poses from the clean face, so a lower form may lie behind a barrier. One more had DFT's state on the clean face, held while the spectators settled. Some were set aside, as a spectator rose out of contact with the slab (26 starts). Another learned potential relaxed the lowest again. DFT relaxed 6 of the proposed structures.", "reaction": "Mo(C6H6)2(g) → Mo(C6H6)2*", "its_energy_eV": {"covered": {"rev-vdW-DF2": -1.02, "r²SCAN+rVV10": -1.11, "optB88-vdW": -1.21, "RPBE": 0.61, "range": "1.82 eV, 184% of their mean size (0.19 eV without RPBE)", "signs": "differ, but only by RPBE's"}, "clean": {"rev-vdW-DF2": -1.04, "r²SCAN+rVV10": -1.11, "optB88-vdW": -1.15, "RPBE": 0.18}}, "rise_from_the_clean_face_eV": {"rev-vdW-DF2": 0.03, "r²SCAN+rVV10": 0.01, "optB88-vdW": -0.06, "RPBE": 0.43, "range": "0.49 eV, 370% of their mean size (0.09 eV without RPBE)", "signs": "differ, but only by RPBE's"}, "in_rev-vdW-DF2": {"bonded": "no bond to the slab", "bonded_on_the_clean_face": "no bond to the slab", "bonds_to_the_slab_Å": "none, and the nearest contact is 2.68 Å", "own_bonds_Å": {"Mo1–C2": 2.26, "Mo1–C4": 2.26, "C2–C4": 1.43, "Mo1–C6": 2.29, "C4–C6": 1.42, "Mo1–C8": 2.32, "C6–C8": 1.42, "Mo1–C10": 2.33, "C8–C10": 1.42, "Mo1–C12": 2.29, "C2–C12": 1.42, "C10–C12": 1.42, "Mo1–C14": 2.31, "Mo1–C16": 2.33, "C14–C16": 1.42, "Mo1–C18": 2.3, "C16–C18": 1.42, "Mo1–C20": 2.26, "C18–C20": 1.42, "Mo1–C22": 2.26, "C20–C22": 1.43, "Mo1–C24": 2.29, "C14–C24": 1.42, "C22–C24": 1.42}, "bader_charge_e": 0.23, "bader_charges_e": {"Mo1": 1.04, "C2": -0.11, "C4": -0.11, "C6": -0.11, "C8": -0.12, "C10": -0.12, "C12": -0.11, "C14": -0.13, "C16": -0.12, "C18": -0.11, "C20": -0.11, "C22": -0.12, "C24": -0.11}, "work_function_eV": {"the_layer_alone": 4.26, "with_it": 3.48}, "wavenumbers_cm-1": "32 34 39 49 75 85 88 129 144 281 333 341 355 364 375 406 411 451 454 582 594 610 614 617 626 769 773 828 834 846 849 850 857 898 901 914 917 963 965 986 988 989 995 998 1000 1107 1114 1120 1123 1126 1129 1307 1307 1370 1389 1411 1413 1416 1419 1447 1452 1493 1496 3054 3055 3061 3068 3072 3075 3076 3079 3085 3086 3089 3091", "to_the_nearest_spectators_Å": ["H15–H(l) 2.13", "C14–H(l) 2.52"], "structure_Å": "Mo1 0.00 0.00 3.62; C2 0.58 -1.96 4.59; H3 -0.05 -2.57 5.24; C4 1.39 -0.93 5.14; H5 1.38 -0.75 6.21; C6 2.19 -0.11 4.29; H7 2.79 0.69 4.71; C8 2.18 -0.34 2.89; H9 2.78 0.28 2.22; C10 1.38 -1.38 2.34; H11 1.37 -1.55 1.26; C12 0.56 -2.18 3.18; H13 -0.07 -2.96 2.74; C14 -0.89 2.01 2.92; H15 -0.47 2.72 2.20; C16 -1.75 0.98 2.44; H17 -1.97 0.92 1.37; C18 -2.28 0.02 3.33; H19 -2.91 -0.78 2.95; C20 -1.97 0.11 4.72; H21 -2.37 -0.63 5.41; C22 -1.13 1.16 5.20; H23 -0.88 1.20 6.26; C24 -0.58 2.11 4.30; H25 0.08 2.90 4.66; H(l) 1.60 3.16 2.39; H(l) -2.54 3.88 2.51"}, "doubts": ["Some of these results are doubtful; see the notes after them."], "notes_on_the_results": {"doubts": ["In rev-vdW-DF2 1 of 6 starts of Mo(C6H6)2* didn't stay as they were. The lowest of those bonded to a spectator, or changed or pushed off one, 0.39 eV above the given state."]}, "run_times": ["a search for a fragment's layers with the learned potential PET-MAD (172 atoms): 1,796 s on 16 vCPUs (AMD EPYC).", "anneals by molecular dynamics, and relaxations with a learned potential, and not DFT (136 atoms): 80 s on one shared H100.", "relaxations with a learned potential, and not DFT, 2 runs (136 to 161 atoms): 3 s each on one shared H100.", "rev-vdW-DF2 relaxation of a slab in our DFT code, 10 runs (136 to 161 atoms): 186 to 2,285 s each on 16 vCPUs (AMD EPYC, Intel Xeon).", "rev-vdW-DF2 single point on a slab in our DFT code, with a search for lower electronic states, 4 runs (136 to 161 atoms): 34 to 751 s each on 16 vCPUs (AMD EPYC, Intel Xeon).", "a search for a fragment's poses with the learned potential PET-MAD (137 atoms): 1,403 s on 16 vCPUs (AMD EPYC).", "a search for a fragment's poses among spectators with the learned potential PET-MAD (161 atoms): 2,016 s on 16 vCPUs (Intel Xeon).", "a search for spectators' places around a held fragment with the learned potential PET-MAD (161 atoms): 451 s on 16 vCPUs (Intel Xeon).", "r²SCAN+rVV10 single point on a slab in our DFT code, with a search for lower electronic states, 2 runs (136 to 161 atoms): 107 to 304 s each on 16 vCPUs (AMD EPYC, Intel Xeon).", "optB88-vdW single point on a slab in our DFT code, with a search for lower electronic states, 2 runs (136 to 161 atoms): 37 to 117 s each on 16 vCPUs (AMD EPYC, Intel Xeon).", "RPBE single point on a slab in our DFT code, with a search for lower electronic states, 2 runs (136 to 161 atoms): 28 to 30 s each on 16 vCPUs (AMD EPYC).", "rev-vdW-DF2 force constants of an adsorbate by finite differences in our DFT code, 5 runs (161 atoms): 946 to 1,867 s each on 16 vCPUs (Intel Xeon)."]}